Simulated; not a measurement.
{"formula": "K3YAc2S6", "space_group": "C2/m", "property": "band gap", "method": {"name": "HSE06, without phonons or spin–orbit coupling, but for the values that name the coupling", "program": "dft", "known_error": "In our tests on 150 semiconductors to which it gave 1 to 4 eV, HSE06 missed the measured gap by 0.3 eV on average, and was up to about 1 eV too narrow in ionic ones."}, "notes": ["The change that spin–orbit coupling makes to the gap is from HSE06 made self-consistent with it.", "In our tests on 16 gaps under 4 eV, HSE06 with the coupling was 0.2 eV narrower than measured on average, and it can be 1 eV narrower in an ionic crystal.", "Coordinates of k are in the reciprocal axes of the conventional cell."], "structure": {"cell": {"a": 7.422, "b": 12.858, "c": 7.697, "beta": 108.8}, "sites": [["K", "2a", 0, 0, 0], ["K", "4g", 0, 0.333, 0], ["Y", "2d", 0, 0.5, 0.5], ["Ac", "4h", 0, 0.1666, 0.5], ["S", "4i", 0.2572, 0, 0.7121], ["S", "8j", 0.2281, 0.343, 0.7132]], "relaxed_in": "r²SCAN+rVV10", "starting_structure": "a calculated one from the Alexandria database"}, "values": {"band_gap_eV": 3.62, "gap_type": "indirect", "valence_top_at": "Γ", "conduction_bottom_at": "zone-boundary point k = (0, 1, 0)", "least_direct_gap_eV": 3.76, "least_direct_gap_at": "zone-boundary point k = (0.5, 0.5, −0.5)", "band_gap_with_spin_orbit_eV": 3.54, "least_direct_gap_with_spin_orbit_eV": 3.73}, "ground_state": {"method": "r²SCAN+rVV10", "program": "dft", "energy_above_hull_meV_per_atom": 16, "band_gap_eV": 3.02, "band_gap_with_spin_orbit_eV": 2.96, "magnetic_order": "none"}, "run_times": {"this_property": ["HSE06 single point with band energies, 2 runs (12 atoms): 21 s (18 k-points, bands at 2 k-points) and 26 s (3×3×3 k-mesh, bands at 6 k-points) on 16 vCPUs (Intel Xeon).", "HSE06+SOC single point with band energies (12 atoms, 18 k-points, bands at 2 k-points): 7.6 min on 32 vCPUs (Intel Xeon).", "Together these used 4.3 vCPU-hours."]}}